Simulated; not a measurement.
{"formula": "ZnGa4", "space_group": "Fmmm", "property": "Bader charges", "method": {"name": "r²SCAN, with Bader's analysis of the density", "program": "our DFT code", "known_error": "In our tests on over 100 crystals, our DFT code's and VASP's mean charges of an element differed by 0.01 e in the median, and by about 0.3 e at most, in perchlorates, where our DFT code's match a calculation with all the electrons."}, "notes": ["A Bader charge is not an oxidation state: in a salt it's usually smaller, and in an alloy it also counts how the atoms share the space.", "Our own script averages the atoms' charges, and gives any maximum of the density on a bond between two like atoms of a non-metal or metalloid to those atoms.", "Electrons between the atoms, as in an electride, count as an atom's unless the density has a maximum there."], "caution": "The crystal's structure or ground state is in some doubt; see the notes after the results.", "structure": {"cell": {"a": 2.694, "b": 5.188, "c": 25.08}, "sites": [["Zn", "4a", 0, 0, 0], ["Ga", "8i", 0, 0, 0.1984], ["Ga", "8i", 0, 0, 0.4042]], "relaxed_in": "r²SCAN", "starting_structure": "a calculated one from the Alexandria database"}, "values": {"mean_charges_e": {"Zn": 0.04, "Ga": -0.01}, "mean_basin_volumes_Å3": {"Zn": 16.1, "Ga": 17.9}}, "ground_state": {"method": "r²SCAN", "program": "our DFT code", "energy_above_hull_meV_per_atom": 148, "magnetic_order": "none"}, "notes_on_the_results": {"notes": ["The remaining notes are on the crystal's structure and ground state.", "Another structure of this formula, one from Alexandria in space group P4/mcc, lies 32 meV per atom below the crystal."]}, "run_times": {"this_property": ["Our DFT code, r²SCAN single point with Bader charges (5 atoms, 1,280 k-points): 20 s on 4 vCPUs (AMD EPYC)."]}}